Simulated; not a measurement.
{"formula": "MnCrF4", "space_group": "P2_1/c", "property": "magnetic ground state among collinear orders", "method": {"name": "r²SCAN+U (U = 1.7 eV on Mn and 1 eV on Cr)", "program": "dft", "known_error": "On oxides and halides with a U in our tests, it told rightly whether a magnet has a net moment or is an antiferromagnet in 158 of 184, missed measured ordered moments by 0.3 μB on average, and gave an order to 10 of 11 that really have none. Its competing phases and elements may have used one too. Put on one zero, their energies agreed within 0.13 meV per atom in nine of ten, but about one magnetic run in fifty ended in another state."}, "notes": ["The moments are spins alone, and a site's is that within a sphere whose radius is about 0.4 of its atom's shortest bond.", "A label such as F2 counts that element's sites, in the structure's order.", "In our tests on five chlorides and bromides, the gap in r²SCAN with a U was up to 1.5 eV too narrow. We have tested no fluoride, whose gap may be several eV too narrow."], "caution": "Some of these results are doubtful; see the notes after them.", "values": {"magnetic_order": "antiferromagnetic", "kind_of_order_is_decided_in_this_method": true, "net_moment_μB_per_formula_unit": 0.0, "site_moments_μB": {"Mn": [4.22, -4.22], "Cr": [3.08, -3.08], "F2": [0.03, -0.03]}, "list_of_orders": [{"order": "the ground state's order (spins opposed in none of the Cr–Mn pairs at 3.39 Å, all at 3.74 Å and none of the Mn–Mn pairs at 5.71 Å)", "energy_meV_per_magnetic_atom": -3.5}, {"order": "spins opposed in half of the Cr–Mn pairs at 3.39 Å, half at 3.74 Å and none of the Mn–Mn pairs at 5.71 Å", "energy_meV_per_magnetic_atom": -2.8}, {"order": "spins opposed in half of the Cr–Mn pairs at 3.39 Å, half at 3.74 Å and all of the Mn–Mn pairs at 5.71 Å", "energy_meV_per_magnetic_atom": -2.7}, {"order": "parallel spins", "energy_meV_per_magnetic_atom": 0}, {"order": "Cr opposed to Mn (spins opposed in all of the Cr–Mn pairs at 3.39 Å, all at 3.74 Å and none of the Mn–Mn pairs at 5.71 Å)", "energy_meV_per_magnetic_atom": 1.1}]}, "structure": {"cell": {"a": 5.697, "b": 4.83, "c": 6.037, "beta": 109.39}, "sites": [["Mn", "2a", 0, 0, 0], ["Cr", "2d", 0.5, 0, 0.5], ["F", "4e", 0.1633, 0.186, 0.3437], ["F", "4e", 0.3364, 0.7068, 0.6189]], "relaxed_in": "r²SCAN+U (U = 1.7 eV on Mn and 1 eV on Cr)", "starting_structure": "a calculated one from the Alexandria database"}, "ground_state": {"method": "r²SCAN+U", "program": "dft", "energy_above_hull_meV_per_atom": 15}, "notes_on_the_results": {"notes": ["By their coarse meshes of k-points, the list's energies can be several meV off.", "The lowest calculated mixture of competing phases rests on the fitted energy of Cr, with which that metal's compounds are usually off by 0.1 eV for each of its atoms, and seldom by over 0.3. Alloys and other metal-rich compounds of Cr are left out in r²SCAN+U, and one of them might lower the mixture.", "Spins are parallel out to 3.39 Å, and opposed in all of the Cr–Mn pairs at 3.73 Å and in all of the Cr–Cr pairs at 3.87 Å. The spins form alternating (010) layers, 2.4 Å apart.", "This is the lowest state found from 20 collinear starts. The list's distances and energies, per Mn or Cr atom, are from rougher runs with fewer k-points, on the structure relaxed from parallel spins. With the two compared states relaxed and with the full k-points, this state lies 3.8 meV per Mn or Cr atom below parallel spins. The list leaves out further states, from −1.6 up.", "The electrons with a U may settle in several states, and this is the lowest that a search found in this cell."]}}